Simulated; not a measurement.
{"formula": "FeNiPdPt", "space_group": "I-4m2", "property": "electric field gradients and quadrupole couplings", "method": {"name": "r²SCAN", "program": "our DFT code", "known_error": "These runs use our DFT code's usual PAW data, as the ground state did."}, "notes": ["The gradients are for atoms at rest. Vzz is the tensor's principal value of largest size. A coupling is the size of eQVzz/h, for the isotope's tabulated quadrupole moment Q (Stone, IAEA, INDC(NDS)-0833, 2021).", "Spin–orbit coupling is left out, which can move the gradients at and beside Pt. In our tests it moved some heavy elements' by next to nothing, and Bi's in Bi₂Se₃ by over half.", "We haven't compared a gradient at Pt with measurement, so the known error doesn't cover it.", "The gradients are those of the magnetic state, whose order, uneven filling of the orbitals or slight distortion can give a site a gradient or an asymmetry that the structure's symmetry forbids. Where it makes a site's atoms differ, the largest is given. An NQR line leaves out the hyperfine field of that order, which would split it.", "The remaining notes are on the crystal's structure and ground state.", "r²SCAN puts the magnetic metals Cr, Fe and Co too low in energy beside many of their compounds, so one that has been made can seem unstable, most of all where that element is among its competing phases.", "r²SCAN can give a metal moments that are too large, or that the real one lacks, and can choose the wrong order."], "caution": "Some of these results are doubtful; see the notes after them.", "structure": {"cell": {"a": 3.858, "c": 7.201}, "sites": [["Fe", "2a", 0, 0, 0], ["Ni", "2b", 0, 0, 0.5], ["Pd", "2c", 0, 0.5, 0.25], ["Pt", "2d", 0, 0.5, 0.75]], "relaxed_in": "r²SCAN", "starting_structure": "a calculated one from the Alexandria database"}, "values": {"sites": {"Fe": {"Vzz_1e21_V_per_m2": -2.64, "asymmetry": 0.0}, "Ni": {"Vzz_1e21_V_per_m2": 1.58, "asymmetry": 0.0, "isotope": "61Ni", "quadrupole_coupling_size_MHz": 6.18, "highest_NQR_line_MHz": 3.09}, "Pd": {"Vzz_1e21_V_per_m2": 3.13, "asymmetry": 0.0, "isotope": "105Pd", "quadrupole_coupling_size_MHz": 49.9, "highest_NQR_line_MHz": 15.0}, "Pt": {"Vzz_1e21_V_per_m2": 3.99, "asymmetry": 0.0, "Vzz_axis": "along c"}}}, "ground_state": {"method": "r²SCAN", "program": "our DFT code", "energy_above_hull_meV_per_atom": 37, "magnetic_order": "ferromagnetic"}, "notes_on_the_results": {"notes": ["By Löwdin's projections in our DFT code, Pt's d orbitals hold 9.08 electrons, and dxy + dx²−y² − (dxz + dyz)/2 − dz² is −0.03, with z along the axis of Vzz. These counts move charge from anions to cations, so they compare only between sites with like neighbours, and to about 0.03 electron. A positive imbalance makes Vzz more positive, but uneven p orbitals, which aren't counted, often outweigh it.", "The gradient at Pd and Pt is what is left of large parts that cancel. In our repeats of gradients over 0.3 × 10²¹ V/m² that passed our other checks, our DFT code's and VASP's sizes differed by over a quarter at 3 of 36 sites of Pd.", "The gradient at Ni is less sure than the known error says. In our repeats of gradients over 0.3 × 10²¹ V/m² that passed our other checks, our DFT code's and VASP's sizes differed by over a quarter at 17 of 48 sites of Ni, against 4% of the sites of most other elements.", "At Fe, Ni and Pd, a coarser mesh of k-points may change the gradient by up to a quarter, or by 0.04 × 10²¹ V/m² where it is small."]}, "run_times": {"this_property": ["Our DFT code, r²SCAN single point with electric field gradients (4 atoms, 21,296 k-points, spin-polarised): 88 s on 16 vCPUs (Intel Xeon).", "Our DFT code, r²SCAN single point with electric field gradients on a coarser k-mesh as a check (4 atoms, 7,776 k-points, spin-polarised): 6.6 min on 4 vCPUs (Intel Xeon).", "Our DFT code, r²SCAN single point (4 atoms, 3,888 k-points, spin-polarised): 2.3 min on 4 vCPUs (AMD EPYC).", "Together these used 59 vCPU-minutes."]}}